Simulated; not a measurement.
{"formula": "YRuGe", "space_group": "Pnma", "property": "plasma frequency and Fermi velocity", "method": {"name": "r²SCAN", "program": "The DFT code and BoltzTraP2 26.3.1", "known_error": "In our tests on 28 metals, its plasma frequencies missed the measured ones by 13% in the median and were mostly too high, most of all in the magnets Fe and FeSn, at 1.7 and 2.6 times the measured."}, "notes": ["BoltzTraP2 interpolated the bands from 400 irreducible k-points. The sums over the Fermi surface are at 300 K, without spin–orbit coupling. The plasma frequency is Drude's, unscreened. All electrons are taken to have one mean free path λ, which isn't calculated. Correlations that make electrons heavier are left out."], "caution": "The crystal's structure or ground state is in some doubt; see the notes after the results.", "values": {"plasma_frequency_eV": 2.94, "rms_fermi_velocity_1e5_m_per_s": 2.76, "resistivity_times_mean_free_path_1e-16_ohm_m2": 17.0, "lowest_plasma_frequency_eV": 2.12, "highest_plasma_frequency_eV": 3.71, "resistivity_times_mean_free_path_along_best_axis_1e-16_ohm_m2": 11.7, "resistivity_times_mean_free_path_along_worst_axis_1e-16_ohm_m2": 29.2}, "structure": {"cell": {"a": 7.042, "b": 4.408, "c": 7.205}, "sites": [["Y", "4c", 0.0143, 0.25, 0.1917], ["Ru", "4c", 0.3462, 0.25, 0.9357], ["Ge", "4c", 0.2009, 0.25, 0.606]], "relaxed_in": "r²SCAN", "starting_structure": "a calculated one from the Open Quantum Materials Database"}, "ground_state": {"method": "r²SCAN", "program": "dft", "energy_above_hull_meV_per_atom": 47, "magnetic_order": "none"}, "notes_on_the_results": {"notes": ["The plasma frequency is 3.71 eV along b, 2.78 along c and 2.12 along a, with a root mean square of 2.94. On their own k-mesh, these sums have 0.81 states per eV and atom at the Fermi level.", "The resistivity times λ is 11.7 × 10⁻¹⁶ Ω m² along b, 17.7 along c and 29.2 along a, with a harmonic mean of 17.0.", "The remaining notes are on the crystal's structure and ground state.", "The crystal lies 47 meV per atom above another structure of this formula, one from OQMD in space group I4/mmm."]}, "run_times": {"this_property": ["r²SCAN single point with band energies, 5 runs (12 atoms, 192 k-points): from 10 s (bands at 69 k-points) to 22 s (bands at 320 k-points) on 16 vCPUs, summing to 80 s.", "BoltzTraP2, band interpolation and Boltzmann transport, 3 runs (12 atoms, 7 bands): from 3 s (69 irreducible k-points) to 5 s (400 irreducible k-points) on 4 vCPUs (AMD EPYC), summing to 11 s.", "Together these used 22 vCPU-minutes."]}}